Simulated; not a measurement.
{"property": "hyperfine couplings of a paramagnetic defect, as ESR and ENDOR would see them", "host": "silicon", "formula": "Si", "defect": "Pd on a site of Si", "symbol": "Pd_Si", "charge": -1, "spin_S": "1/2", "method": "Every coupling is calculated by DFT, and not measured, in the plane-wave PAW program VASP 6.6.1 (a patched build), with the tensors as in Szász, Hornos, Marsman and Gali (Phys. Rev. B 88, 075202). Each is under its method's name: the screened hybrid HSE06; DD-PBE0, an unscreened hybrid with a share of 1/ε∞ = 0.089 of exact exchange (with ε∞ from HSE06 in our DFT code); the meta-GGA r²SCAN; or the GGA PBEsol. With less exact exchange a trapped carrier tends to spread further. The cell has 216 sites, on r²SCAN's lattice from our DFT code, with the Γ point alone, a cutoff of 400 eV and the PAW files Pd_sv_GW and Si_GW. The starting structure and the spin came from an earlier search over sites, shapes and spins, in r²SCAN and HSE06 in our DFT code. That state was first relaxed more tightly in HSE06 in that program. HSE06 relaxed it at that spin, aiming at forces under 0.05 eV/Å. Each method was then made self-consistent at that one structure and spin, from HSE06's orbitals. To show the one k-point's error, which is probably smaller in the hybrids, PBEsol was also run on a 2×2×2 Monkhorst–Pack mesh. The contact term includes VASP's perturbative term for the core's polarisation at Pd, which VASP finds with a GGA's potential in every method. It leaves out the frozen core's polarisation at Si. No quadrupole coupling is given for Pd, as the field gradient there depends too much on the PAW file or on spin–orbit coupling. The calculation is scalar-relativistic, with no spin–orbit coupling, and so has no g shift and no orbital term. It has no vibrations either. Nuclear spins, moments and abundances are from EasySpin's table, after Stone (IAEA INDC(NDS)-0658 and 0650).", "lab_check": "For transition-metal guests' own nuclei, the method missed its check against 28 measured couplings: HSE06's median error in a coupling's size was 39%, with 8 within 30%. DD-PBE0's was 39%, r²SCAN's 51% and PBEsol's 48%. Even the 16 d³ and d⁵ ions of V to Fe, which have little orbital moment, were all too small in size in HSE06, by 30 to 57%. The 5 d⁷ and d⁸ ions of Co, Ni and Cu, whose orbital term is left out, were all too large, by 15 to 216%. For nuclei other than transition-metal guests' own, the method passed its check against 73 measured couplings of 45 centres: HSE06's median error in a coupling's size was 7%, with 65 within 30%. DD-PBE0's was 7%, r²SCAN's 10% and PBEsol's 19%. HSE06's median error in 16 measured quadrupole couplings' sizes was 8%, and 58 of 71 centres had the point group of their source's model. Signs weren't checked, and many of the measured values were read from abstracts or from others' tables. Another 8 measured centres have no finished calculation.", "known_error": "In tests in HSE06 on a few centres, the largest coupling of the atom with the most spin changed by up to 7% in a cell twice as large (5 centres, in SiC, AlN, Si₃N₄ and HfO₂), by up to 3% with a higher cutoff and finer grids (9 centres), and by under 1% when relaxed further (10). In the first two of those tests, weaker couplings changed by up to 11% and 6%. All of those were at the Γ point. For five more centres in smaller cells of InGaZnO₄, In₂O₃ and ZnO, three of them at a mean-value point, the higher cutoff and finer grids changed none by over 4%. In narrower gaps the spin reaches further, and the errors are larger: for Se⁺ in Si, in PBEsol, 512 sites on a mesh changed the nearest Si's coupling by about 20%, and a weaker one by over a factor of two. Each PAW file was tested on a few small radicals or free ions, against all-electron X2C in PySCF in the same functional, with the coupling's operator by our own code. Each isotope below has VASP's error in a for the worst test with s-like spin, and for the worst with pure p or d spin, whose a comes from polarisation alone, where there was such a test. Those errors are percentages of the all-electron HSE06 value, and a positive one lies on the side away from zero. With p or d spin, much of r²SCAN's and PBEsol's difference from HSE06 in a is this error in the core's treatment, so b and the atoms' spins compare the functionals more fairly. The field gradients weren't tested in that way. Quadrupole couplings of B, Zn, Ga, Ge and In may be somewhat off. Searching 61 defects again, with three times the random moves, found a lower state at 7 of their 183 stable charges (4%).", "definitions": "Couplings are for H = S·A·I, with the state's whole spin S, and include the sign of the isotope's magnetic moment. The isotropic part a is the contact term. The axial part b is half of the dipolar principal value of largest size, so an axial tensor has a + 2b along its axis and a − b across it. At g = 2, 28.0 MHz splits a line by 1 mT. Vzz is the electric field gradient's principal value of largest size, and η is |Vxx − Vyy|/|Vzz|. In the methods other than HSE06, b and Vzz are from the principal values whose axes lie nearest to HSE06's. An atom's spin is the net spin, in electrons, of all the space that is nearer to it than to any other atom, so a vacancy's is shared among its neighbours. The parts by angular momentum are those within its PAW sphere, which misses much of a diffuse orbital and can take in some of a neighbour's. Places are in Å from the defect's middle. They and the axes are in the Cartesian frame of the primitive cell below. A small v is a vacancy.", "notes": ["The search's lowest state in HSE06 was a quartet. The distorted doublet just above it is given by our choice, since a hybrid can favour a high spin too much.", "Another state, with S = 3/2, was relaxed too, and in HSE06 lies 0.00 eV below this one, which is too close to tell which is the ground state.", "In PBEsol the largest coupling of the atom with the most spin differs between the one k-point and the mesh by 25% of the larger, so the other methods' values may be rough too.", "Spin lies in the d shell of Pd. Except in high-spin d⁵ and octahedral d³, the missing orbital term can change its couplings by up to a factor of three, or even their sign."], "structure_in_HSE06": {"in_words": "One Pd lies on a 4-fold site of Si, with 4 Si at 2.32 to 2.36 Å.", "atoms_as_element_x_y_z_spin": ["Pd 0.00 0.00 0.00 0.22", "Si -1.48 -1.02 1.47 0.01", "Si 1.47 -1.02 -1.48 0.01", "Si 1.32 1.43 1.32 0.17", "Si -1.33 1.43 -1.33 0.17"]}, "spin_on_all_atoms_by_element": {"HSE06": {"Pd": 0.22, "Si": 0.78}, "DD-PBE0": {"Pd": 0.2, "Si": 0.8}, "r²SCAN": {"Pd": 0.2, "Si": 0.8}, "PBEsol": {"Pd": 0.14, "Si": 0.86}, "PBEsol on the mesh": {"Pd": 0.18, "Si": 0.82}}, "isotopes": {"¹⁰⁵Pd": {"I": "5/2", "γ/2π_MHz/T": -1.959, "Q_barn": 0.66, "natural_abundance_percent": 22.33, "tests_on_radicals": {"with pure d spin": {"all_electron_a_in_HSE06_MHz": 134, "VASP's_error_percent": {"HSE06": 2, "r²SCAN": 11, "PBEsol": 0}}}}, "²⁹Si": {"I": "1/2", "γ/2π_MHz/T": -8.465, "natural_abundance_percent": 4.6832, "tests_on_radicals": {"with s-like spin": {"all_electron_a_in_HSE06_MHz": -416, "VASP's_error_percent": {"HSE06": 1, "r²SCAN": -5, "PBEsol": 2}}, "with pure p spin": {"all_electron_a_in_HSE06_MHz": -145, "VASP's_error_percent": {"HSE06": 3, "r²SCAN": -15, "PBEsol": 8}}, "VASP's_error_in_b_in_HSE06_percent": -1}}}, "about_the_shells": "No symmetry was imposed on the runs. The approximate point group has those of the crystal's operations that keep the nearby atoms within 0.07 Å (0.2 Å in a flexible network, if its bonds match), and the main spins and their couplings within 15%, in HSE06 or on a mesh if one was run. Spins and tensors are averaged over it, since the supercell and its k-point often have less symmetry than the defect. Where they split like nuclei by more than that, the group found is too low. A shell is the nuclei of one element that lie about as far from the defect's middle and whose principal values match within about 5% of the largest, by symmetry or by chance. Its values are their mean, and its place, neighbours and axis are those of one of them. Only the defect's own atoms, those with the most spin and the most strongly coupled are given, and none that lies nearly as close to the defect's image in the next cell. The values are for one frozen structure, whose spin can be gathered on fewer atoms than ESR finds. A real centre that hops or tunnels between like distortions shows their average, and one on another of the host's sites may differ.", "approximate_point_group": "C2v", "shells": [{"nucleus": "¹⁰⁵Pd", "count": 1, "role": "the defect's own and the one with the most spin in HSE06", "place_Å": "0.00 0.00 0.00", "neighbours": "4 Si at 2.32 to 2.36 Å", "spin_on_each_atom": {"HSE06": 0.221, "DD-PBE0": 0.203, "r²SCAN": 0.205, "PBEsol": 0.138, "PBEsol on the mesh": 0.182}, "spin_in_its_sphere_in_HSE06": {"s": -0.001, "p": 0.033, "d": 0.09}, "isotropic_a_MHz": {"HSE06": 24.2, "DD-PBE0": 16.2, "r²SCAN": 26.8, "PBEsol": 4.12, "PBEsol on the mesh": 6.41}, "core's_part_of_a_in_HSE06_MHz": 4.26, "axial_b_MHz": {"HSE06": -21.7, "DD-PBE0": -19.4, "r²SCAN": -19.9, "PBEsol": -13.5, "PBEsol on the mesh": -16.0}, "principal_values_in_HSE06_MHz": [57.8, 33.9, -19.2], "axis_of_b_in_HSE06": "0.71 0.00 0.71"}, {"nucleus": "²⁹Si", "count": 2, "caution": "Some of these results are doubtful; see the notes after them.", "place_Å": "1.32 1.43 1.32", "from_the_nearest_atom_with_the_most_spin_Å": 2.35, "neighbours": "3 Si at 2.34 to 2.37 Å and 1 Pd at 2.35 Å", "spin_on_each_atom": {"HSE06": 0.172, "DD-PBE0": 0.156, "r²SCAN": 0.163, "PBEsol": 0.11, "PBEsol on the mesh": 0.131}, "spin_in_its_sphere_in_HSE06": {"s": 0.016, "p": 0.058, "d": 0.001}, "isotropic_a_MHz": {"HSE06": -141, "DD-PBE0": -116, "r²SCAN": -124, "PBEsol": -61.3, "PBEsol on the mesh": -108}, "axial_b_MHz": {"HSE06": -18.4, "DD-PBE0": -16.8, "r²SCAN": -17.2, "PBEsol": -12.3, "PBEsol on the mesh": -13.5}, "principal_values_in_HSE06_MHz": [-177, -123, -121], "axis_of_b_in_HSE06": "0.58 0.56 0.58", "notes_on_the_results": {"caution": ["Between the one k-point and the mesh, PBEsol differs by over a third in this shell's largest hyperfine coupling, so every method is rough there."]}}, {"nucleus": "²⁹Si", "count": 2, "place_Å": "-4.09 1.56 -4.09", "from_the_nearest_atom_with_the_most_spin_Å": 6.0, "neighbours": "4 Si at 2.35 to 2.36 Å", "spin_on_each_atom": {"HSE06": 0.033, "DD-PBE0": 0.033, "r²SCAN": 0.034, "PBEsol": 0.026, "PBEsol on the mesh": 0.032}, "spin_in_its_sphere_in_HSE06": {"s": 0.004, "p": 0.012, "d": 0.001}, "isotropic_a_MHz": {"HSE06": -31.3, "DD-PBE0": -32.7, "r²SCAN": -37.7, "PBEsol": -41.2, "PBEsol on the mesh": -34.7}, "axial_b_MHz": {"HSE06": -4.1, "DD-PBE0": -4.07, "r²SCAN": -4.14, "PBEsol": -2.98, "PBEsol on the mesh": -3.47}, "principal_values_in_HSE06_MHz": [-39.5, -27.6, -26.9], "axis_of_b_in_HSE06": "0.59 -0.54 0.59"}, {"nucleus": "²⁹Si", "count": 2, "caution": "Some of these results are doubtful; see the notes after them.", "place_Å": "-2.74 0.20 -2.74", "from_the_nearest_atom_with_the_most_spin_Å": 3.87, "neighbours": "4 Si at 2.34 to 2.36 Å", "spin_on_each_atom": {"HSE06": 0.042, "DD-PBE0": 0.041, "r²SCAN": 0.038, "PBEsol": 0.03, "PBEsol on the mesh": 0.039}, "spin_in_its_sphere_in_HSE06": {"s": 0.003, "p": 0.009, "d": 0.004}, "isotropic_a_MHz": {"HSE06": -26.7, "DD-PBE0": -25.7, "r²SCAN": -27.6, "PBEsol": -17.1, "PBEsol on the mesh": -27.3}, "axial_b_MHz": {"HSE06": -3.66, "DD-PBE0": -3.4, "r²SCAN": -3.23, "PBEsol": -2.17, "PBEsol on the mesh": -3.07}, "principal_values_in_HSE06_MHz": [-34.0, -24.0, -22.1], "axis_of_b_in_HSE06": "0.58 0.57 0.58", "notes_on_the_results": {"caution": ["Between the one k-point and the mesh, PBEsol differs by over a third in this shell's largest hyperfine coupling, so every method is rough there."]}}, {"nucleus": "²⁹Si", "count": 4, "caution": "Some of these results are doubtful; see the notes after them.", "place_Å": "0.04 -2.45 -2.72", "from_the_nearest_atom_with_the_most_spin_Å": 3.66, "neighbours": "4 Si at 2.35 to 2.37 Å", "spin_on_each_atom": {"HSE06": 0.018, "DD-PBE0": 0.019, "r²SCAN": 0.019, "PBEsol": 0.016, "PBEsol on the mesh": 0.019}, "spin_in_its_sphere_in_HSE06": {"s": 0.002, "p": 0.006, "d": 0.001}, "isotropic_a_MHz": {"HSE06": -19.3, "DD-PBE0": -17.7, "r²SCAN": -20.3, "PBEsol": -9.93, "PBEsol on the mesh": -20.1}, "axial_b_MHz": {"HSE06": -2.15, "DD-PBE0": -2.1, "r²SCAN": -2.19, "PBEsol": -1.54, "PBEsol on the mesh": -1.99}, "principal_values_in_HSE06_MHz": [-23.6, -17.4, -16.9], "axis_of_b_in_HSE06": "0.73 0.52 0.46", "notes_on_the_results": {"caution": ["Between the one k-point and the mesh, PBEsol differs by over a third in this shell's largest hyperfine coupling, so every method is rough there."]}}, {"nucleus": "²⁹Si", "count": 4, "caution": "Some of these results are doubtful; see the notes after them.", "place_Å": "-4.07 4.26 -1.35", "from_the_nearest_atom_with_the_most_spin_Å": 6.04, "neighbours": "4 Si at 2.36 to 2.37 Å", "spin_on_each_atom": {"HSE06": 0.012, "DD-PBE0": 0.012, "r²SCAN": 0.013, "PBEsol": 0.01, "PBEsol on the mesh": 0.012}, "spin_in_its_sphere_in_HSE06": {"s": 0.001, "p": 0.005}, "isotropic_a_MHz": {"HSE06": -11.0, "DD-PBE0": -10.1, "r²SCAN": -12.0, "PBEsol": -7.58, "PBEsol on the mesh": -13.4}, "axial_b_MHz": {"HSE06": -1.67, "DD-PBE0": -1.7, "r²SCAN": -1.75, "PBEsol": -1.37, "PBEsol on the mesh": -1.47}, "principal_values_in_HSE06_MHz": [-14.3, -9.38, -9.19], "axis_of_b_in_HSE06": "0.60 -0.54 0.59", "notes_on_the_results": {"caution": ["Between the one k-point and the mesh, PBEsol differs by over a third in this shell's largest hyperfine coupling, so every method is rough there."]}}, {"nucleus": "²⁹Si", "count": 2, "place_Å": "1.47 -1.02 -1.48", "from_the_nearest_atom_with_the_most_spin_Å": 2.32, "neighbours": "3 Si at 2.29 to 2.37 Å and 1 Pd at 2.32 Å", "spin_on_each_atom": {"HSE06": 0.011, "DD-PBE0": 0.014, "r²SCAN": 0.011, "PBEsol": 0.016, "PBEsol on the mesh": 0.017}, "spin_in_its_sphere_in_HSE06": {"s": -0.001, "p": -0.003, "d": 0.004}, "isotropic_a_MHz": {"HSE06": 12.8, "DD-PBE0": 10.1, "r²SCAN": 10.4, "PBEsol": 5.84, "PBEsol on the mesh": 5.49}, "axial_b_MHz": {"HSE06": 0.7, "DD-PBE0": 0.57, "r²SCAN": 0.77, "PBEsol": 0.46, "PBEsol on the mesh": 0.49}, "principal_values_in_HSE06_MHz": [14.2, 12.4, 11.7], "axis_of_b_in_HSE06": "-0.27 0.93 0.27"}, {"nucleus": "²⁹Si", "count": 2, "place_Å": "5.44 0.20 5.44", "from_the_nearest_atom_with_the_most_spin_Å": 7.7, "neighbours": "4 Si at 2.35 to 2.36 Å", "spin_on_each_atom": {"HSE06": 0.013, "DD-PBE0": 0.013, "r²SCAN": 0.014, "PBEsol": 0.015, "PBEsol on the mesh": 0.015}, "spin_in_its_sphere_in_HSE06": {"s": 0.001, "p": 0.005}, "isotropic_a_MHz": {"HSE06": -7.82, "DD-PBE0": -7.08, "r²SCAN": -9.11, "PBEsol": -6.05, "PBEsol on the mesh": -11.8}, "axial_b_MHz": {"HSE06": -1.61, "DD-PBE0": -1.73, "r²SCAN": -1.76, "PBEsol": -1.93, "PBEsol on the mesh": -1.37}, "principal_values_in_HSE06_MHz": [-11.0, -6.3, -6.13], "axis_of_b_in_HSE06": "0.65 -0.39 0.65"}], "agreement_between_methods": {"about": "Each is against HSE06. The overlap is 1 − Σ|s − s′|/Σ(|s| + |s′|) over all atoms, and is 1 where their spins are the same. The counts and the mean are over the shells above that have a principal value of 5 MHz or more in HSE06, and the mean is of the changes' sizes, in the principal value whose axis lies nearest to that of HSE06's largest.", "DD-PBE0": {"overlap_of_the_atoms'_spins": 0.95, "shells_with_the_same_sign_of_a": "8 of 8", "same_strongest_shell": true, "mean_change_in_the_largest_principal_value_percent": 10}, "r²SCAN": {"overlap_of_the_atoms'_spins": 0.95, "shells_with_the_same_sign_of_a": "8 of 8", "same_strongest_shell": true, "mean_change_in_the_largest_principal_value_percent": 9}, "PBEsol": {"overlap_of_the_atoms'_spins": 0.74, "shells_with_the_same_sign_of_a": "8 of 8", "same_strongest_shell": true, "mean_change_in_the_largest_principal_value_percent": 38}}, "host_crystal": {"space_group": "Fd-3m", "primitive_cell_Å": ["0.0000 2.7221 -2.7221", "-2.7221 -2.7221 0.0000", "0.0000 2.7221 2.7221"], "supercell_matrix": [[-3, -6, -3], [-3, 0, 3], [-3, 0, -3]], "nearest_image_Å": 16.3}, "run_times": ["a rough start in PBEsol or PBEsol+U, an HSE06 relaxation, and the couplings in HSE06 and then in the three other methods, and in PBEsol on a mesh, in VASP (216 atoms): 9,266 s on 32 vCPUs (AMD EPYC).", "a rough start in PBEsol or PBEsol+U and an HSE06 relaxation of the other state, in VASP (216 atoms): 3,347 s on 32 vCPUs (Intel Xeon)."]}